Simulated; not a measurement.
{"formula": "InAlSb2", "space_group": "I-42d", "property": "point defect", "of": {"defect": "Mg on Al's site"}, "method": {"name": "HSE06 supercell at one k-point, with the atoms held where r²SCAN+rVV10 left them after a search in PBEsol, and corrected for its size", "program": "VASP 6.6.1, with our DFT code for the band gap and the permittivities, and pydefect 0.10.1 for the correction", "known_error": "Only two deep acceptors' levels were checked, which were 0.06 and 0.13 eV deeper than measured."}, "notes": ["Charges from +1 to −1 were calculated, in a supercell of 48 atoms whose images lie 11.8 Å apart. There, at one mean-value k-point, away from Γ, VASP relaxed six defect structures with PBEsol, and then, with r²SCAN+rVV10, the best at each charge that the defect held. A relaxation stops, often at its first step in the second functional, once it is predicted to gain under 4 meV more in the first or 8 meV in the second, and that gain is counted. One that runs out of steps may have up to 50 meV left. The size correction (after Kumagai and Oba) uses a static permittivity of 13.6 to 13.8 by axis.", "Only the nearest neighbours are listed, so longer bonds may be left out.", "A shallow level's depth isn't the hybrid's own, since the model takes its mass and permittivity from the study in r²SCAN.", "The remaining notes are on the crystal's structure and ground state.", "Without spin–orbit coupling, a narrow gap in r²SCAN+rVV10 of a compound of Sb, Te, Hg or Tl can be too wide as well as too narrow.", "With spin–orbit coupling a gap in r²SCAN+rVV10 is usually too narrow, so it needn't be nearer the real one than the gap without."], "caution": "Some of these results are doubtful; see the notes after them.", "values": {"host_band_gap_eV": 1.33, "stable_charges": [0, -1], "transition_levels": [{"charges": "0/-1", "above_valence_band_eV": 0.03, "below_conduction_band_eV": 1.3, "kind": "shallow acceptor"}]}, "structure": {"cell": {"a": 6.335, "c": 12.634}, "sites": [["In", "4a", 0, 0, 0], ["Al", "4b", 0, 0, 0.5], ["Sb", "8d", 0.271, 0.25, 0.125]], "relaxed_in": "r²SCAN+rVV10", "starting_structure": "a calculated one from the Alexandria database"}, "ground_state": {"method": "r²SCAN+rVV10", "program": "our DFT code", "energy_above_hull_meV_per_atom": 0, "magnetic_order": "none"}, "notes_on_the_results": {"notes": ["VASP then ran HSE06 on two of the defect's structures and on the perfect cell, with the atoms held. Those are the states that were stable in r²SCAN or might become so, and the hybrid hasn't tested any other charge. The valence-band top is the perfect cell's highest level, moved by r²SCAN's step from its k-point to the true top, and the gap of 1.3 eV is HSE06's by our DFT code. These values leave out spin–orbit coupling, which narrows the ground state's gap by 0.20 eV.", "As the Fermi level rises through the gap, the defect's charge goes from 0 to −1. (0/−1) is shallow: no deeper state of its hole was found, and a hydrogen-like model with a calculated band mass of 0.36 free-electron masses binds it by roughly 0.026 eV. No positive state was found to be stable in the gap.", "Counting from the valence-band top, the study from r²SCAN+rVV10's energies, in the same gap, has (0/−1) shallow, about 0.026 eV from the valence-band top by a hydrogen-like model.", "At a charge of −1, it has 4 Sb at 2.75 Å, where Al had 4 Sb at 2.67 Å.", "In HSE06 some of the charge is in a band at a charge of 0, so that state is left out.", "These further numbers aren't settled. A state at a charge of 0 isn't counted, since some of the charge is in a band. If it is counted, then by HSE06's own states, at 0 and −1, (0/−1) lies 0.14 eV above the valence-band top. The energy of so spread a hole depends on the cell. At its one k-point, the perfect crystal's highest filled level lies 0.16 eV below the valence-band top, and the hole gains up to 0.09 eV by exchange with itself."]}, "run_times": {"this_property": ["Our DFT code, r²SCAN single point, 2 runs (8 atoms): 6 s (36 k-points) and 11 s (147 k-points) on 4 vCPUs (AMD EPYC).", "Our DFT code, r²SCAN single point with band energies, 3 runs (8 atoms): from 6 s (36 k-points, bands at 7 k-points) to 11 s (36 k-points, bands at 39 k-points) on 4 vCPUs (AMD EPYC), summing to 26 s.", "Our DFT code, HSE06 single point with band energies (8 atoms, 75 k-points, bands at 2 k-points): 57 s on 16 vCPUs (AMD EPYC).", "Our DFT code, r²SCAN DFPT Γ-point phonons, permittivity and Born charges with their ground state (8 atoms, 5×5×5 k-mesh, further k-points of its own for the field's response): 41 s on 16 vCPUs (AMD EPYC).", "pydefect, finite-size charge corrections, 6 runs: 2 to 3 s each on 4 vCPUs (AMD EPYC), summing to 13 s.", "Its runs, timed or not, include those on the perfect crystal, and the semilocal search for the defect's structures."]}}